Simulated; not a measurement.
{"formula": "CmCuZnAs2", "space_group": "P3m1", "property": "relaxed structure and formation energy", "method": {"name": "r²SCAN", "program": "dft", "known_error": "On compounds of Pa to Cm in our tests, with or without rVV10, it missed over 50 measured formation enthalpies by 0.07 to 0.08 eV per atom and 147 volumes by 2.2% on average."}, "notes": ["DFT took every step of the relaxation. No distortion of lower symmetry was looked for, except any that an order of spins or orbitals brings, so the crystal may be unstable against one.", "The values with spin–orbit coupling rest on a further run, with no atom moved and the spins started along c. All the others leave it out. With Pa to Cm we haven't tested the coupling's effect on the formation energy against measurement, and it can differ much between functionals and between programs.", "The hull is built from a list of measured and predicted phases of these elements, in the same method. Most of those were relaxed by a learned potential and then loosely by DFT, which in a few left the potential's cell as it was.", "In our tests the cohesive energies of 22 transition metals missed by 0.4 eV per atom on average, and a compound carries its elements' errors in proportion.", "In our tests the cohesive energies of Th to Cm missed by up to 1 eV per atom.", "The density takes Cm's mass number as 247.", "The states at the Fermi level are averaged over about 0.1 eV.", "A label such as As1 counts that element's sites, in the structure's order.", "Our list of phases has no other structure of this formula, so none was compared.", "Nearly all the compounds of Cm from which the hull is built are copies of like elements' compounds, so a missing competing phase is likelier than usual.", "Curium has no stable isotope, so this crystal is radioactive.", "r²SCAN can choose the wrong magnetic order in a metal."], "caution": "Some of these results are doubtful; see the notes after them.", "values": {"formation_energy_eV_per_atom": -0.749, "energy_above_hull_meV_per_atom": 0, "cohesive_energy_eV_per_atom": 3.73, "band_gap_eV": 0.0, "states_at_fermi_level_per_eV_per_atom": 0.04, "unenhanced_sommerfeld_coefficient_mJ_per_K2_per_mol_of_atoms": 0.09, "density_g_per_cm3": 8.73, "volume_Å3_per_atom": 20.0, "magnetic_order": "ferromagnetic", "kind_of_order_is_decided_in_this_method": false, "net_moment_μB_per_formula_unit": 7.0, "formation_energy_with_spin_orbit_eV_per_atom": -0.741, "band_gap_with_spin_orbit_eV": 0.0, "states_at_fermi_level_with_spin_orbit_per_eV_per_atom": 0.04, "dimensions_of_bonding": 3, "is_polar": true, "nearest_neighbours_Å": {"Cu–As": 2.48, "Zn–As": 2.48, "Cm–As": 2.9}, "neighbours": {"Cm": "6 As (3 at 2.90 and 3 at 3.01 Å) and 3 Cu at 3.33 Å [CmAs₆ octahedron]", "Cu": "4 As (3 at 2.48 and 1 at 2.61 Å), 3 Zn at 2.98 Å and 3 Cm at 3.33 Å [CuAs₄ tetrahedron, angles 106 to 113°]", "Zn": "4 As (1 at 2.48 and 3 at 2.51 Å) and 3 Cu at 2.98 Å [ZnAs₄ tetrahedron]", "As1": "3 Zn at 2.51 Å, 1 Cu at 2.61 Å and 3 Cm at 3.01 Å", "As2": "3 Cu at 2.48 Å, 1 Zn at 2.48 Å and 3 Cm at 2.90 Å"}, "shortest_distances_of_other_pairs_Å": {"Cm–Zn": 3.57}, "lowest_mixture_of_other_formulas": [{"formula": "CmZn3As3", "space_group": "R-3", "share_of_atoms": 0.382, "formation_energy_eV_per_atom": -0.643, "structure_is_by_analogy": true}, {"formula": "CmCuAs2", "space_group": "Cmce", "share_of_atoms": 0.364, "formation_energy_eV_per_atom": -0.863, "structure_is_by_analogy": true}, {"formula": "Cu3Zn", "space_group": "Pm-3m", "share_of_atoms": 0.145, "formation_energy_eV_per_atom": -0.076, "structure_is_by_analogy": true}, {"formula": "CmAs", "space_group": "Fm-3m", "share_of_atoms": 0.109, "formation_energy_eV_per_atom": -1.618}], "energy_above_that_mixture_meV_per_atom": -2}, "structure": {"cell": {"a": 4.124, "c": 6.791}, "sites": [["Cm", "1a", 0, 0, 0], ["Cu", "1b", "1/3", "2/3", 0.3434], ["Zn", "1c", "2/3", "1/3", 0.6085], ["As", "1b", "1/3", "2/3", 0.7277], ["As", "1c", "2/3", "1/3", 0.2437]], "relaxed_in": "r²SCAN", "before_relaxation": {"source": "a guess, made by putting other elements into another crystal's structure, with its cell estimated from like compounds, by learned potentials and a fit to DFT's volumes", "space_group": "P3m1", "cell": {"a": 4.131, "c": 6.748}, "sites": [["Cm", "1a", 0, 0, 0], ["Cu", "1b", "1/3", "2/3", 0.3428], ["Zn", "1c", "2/3", "1/3", 0.6099], ["As", "1b", "1/3", "2/3", 0.7268], ["As", "1c", "2/3", "1/3", 0.241]]}}, "notes_on_the_results": {"notes": ["Another state ties with parallel spins, which are shown by convention.", "Through its 6 As, Cm shares edges with 6 Cm, 3 Cu and 3 Zn, and corners with 6 Cu and 6 Zn. Through its 4 As, Cu shares edges with 3 Cm and 3 Zn, and corners with 6 Cm and 6 Cu (Cu–As–Cu 113°). Through its 4 As, Zn shares edges with 3 Cm and 3 Cu, and corners with 6 Cm and 6 Zn (Zn–As–Zn 110°).", "The formation energy is relative to antiferromagnetic distorted double hcp Cm, fcc Cu, hcp Zn and black As (not its usual form).", "The relaxed crystal is itself among the listed phases, one built by analogy with a form of SmCuZnAs₂.", "The magnetic order is undecided, since the lowest states are too close to rank with confidence.", "The gap depends on the order: in r²SCAN and on the same k-points, another state, with opposed spins and no net moment, has a gap of 0.33 eV.", "It has no gap, as the valence and conduction bands overlap, by at least 0.26 eV.", "With spin–orbit coupling it has no gap, as the valence and conduction bands, of both spins together, overlap by at least 0.32 eV. Without it there is none, as they overlap by at least 0.26 eV. The two overlaps come from different k-points, so a change in them needn't all be the coupling's."]}, "run_times": {"relaxation_and_ground_state": ["r²SCAN single point, 6 runs (spin-polarised): from 16 s (5 atoms, 144 k-points) to 2.7 min (5 atoms, 1,152 k-points) on 4 vCPUs, summing to 5.9 min.", "r²SCAN single point, 5 runs (spin-polarised): from 41 s (10 atoms, 288 k-points, light settings) to 1.8 min (10 atoms, 576 k-points) on 16 vCPUs (Intel Xeon), summing to 6.5 min.", "r²SCAN relaxation (5 atoms, 450 k-points, spin-polarised, 7 steps): 76 s on 16 vCPUs (Intel Xeon).", "r²SCAN single point with band energies, 3 runs (5 atoms, 1,152 k-points, spin-polarised): from 64 s (bands at 457 k-points) to 1.7 min (bands at 258 k-points) on 16 vCPUs (Intel Xeon), summing to 4.0 min.", "r²SCAN single point with band energies, 2 runs (5 atoms, 1,152 k-points, spin-polarised): 96 s (bands at 26 k-points) and 3.3 min (bands at 10 k-points) on 4 vCPUs.", "r²SCAN single point with density of states (5 atoms, 240 k-points, 1,920-point k-mesh for the density of states, spin-polarised): 71 s on 4 vCPUs (Intel Xeon).", "r²SCAN+SOC single point with density of states (5 atoms, 240 k-points, 1,920-point k-mesh for the density of states): 2.2 min on 16 vCPUs (Intel Xeon).", "r²SCAN+SOC single point with band energies (5 atoms, 240 k-points, bands at 12 k-points): 85 s on 4 vCPUs (AMD EPYC).", "Together these used 4.6 vCPU-hours."]}}